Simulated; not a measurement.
{"formula": "Zr8Sn2Sb", "space_group": "C2/m", "property": "Mössbauer parameters", "of": {"nucleus": "121Sb"}, "method": {"name": "r²SCAN", "program": "dft", "known_error": "In our tests its isomer shifts missed 16 measured ones by 0.5 mm/s on average, and its quadrupole couplings missed 83 measured ones of various elements, three of them Sb's, by 10% in the median."}, "notes": ["The parameters are for atoms at rest. Velocities are for the γ ray of 37.13 keV. The coupling is eQVzz, for the ground level's tabulated quadrupole moment Q of −543 mb (Stone, IAEA, INDC(NDS)-0833, 2021).", "The isomer shift is against InSb, from the density at the nucleus by a straight line that is fitted to the measured shifts of 16 sites. In our tests that line put InSb itself at +0.47 mm/s, and not at zero. How well it ranks similar crystals hasn't been tested.", "Spin–orbit coupling is left out, which can move the gradients at and beside Sn and Sb. In our tests it moved some heavy elements' by next to nothing, and Bi's in Bi₂Se₃ by over half."], "structure": {"cell": {"a": 15.736, "b": 4.526, "c": 7.497, "beta": 111.68}, "sites": [["Zr", "4i", 0.0912, 0, 0.4438], ["Zr", "4i", 0.1785, 0, 0.916], ["Zr", "4i", 0.3521, 0, 0.7944], ["Zr", "4i", 0.4579, 0, 0.2498], ["Sn", "4i", 0.2863, 0, 0.3465], ["Sb", "2a", 0, 0, 0]], "relaxed_in": "r²SCAN", "starting_structure": "a calculated one from the Alexandria database"}, "values": {"sites": {"Sb": {"isomer_shift_mm_per_s": 2.59, "quadrupole_coupling_mm_per_s": 2.31, "Vzz_1e21_V_per_m2": -5.26, "asymmetry": 0.72, "Vzz_axis": "at 41° to its shortest bond (to Zr)"}}}, "ground_state": {"method": "r²SCAN", "program": "dft", "energy_above_hull_meV_per_atom": 110, "magnetic_order": "none"}, "notes_on_the_results": {"notes": ["By Löwdin's projections, Sb's valence shell holds 1.47 s and 3.68 p electrons, of which the p orbital along the axis of Vzz holds 1.25 electrons, and the two across it 1.22 each on average. These counts move charge from anions to cations, so they compare only between sites with like neighbours, and to about 0.03 electron. In our tests an imbalance of under 0.2 electron followed the gradient poorly. In a few test crystals an s electron was worth about −19 mm/s of shift, and a p electron +1."]}, "run_times": {"this_property": ["r²SCAN single point with electric field gradients, 2 runs (11 atoms): 12 s (432 k-points) and 17 s (972 k-points) on 16 vCPUs (AMD EPYC).", "r²SCAN single point (11 atoms, 432 k-points): 17 s on 16 vCPUs (AMD EPYC).", "Together these used 12 vCPU-minutes."]}}